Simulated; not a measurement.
{"formula": "SrIrCuZn", "space_group": "R3m", "property": "relaxed structure and formation energy", "method": {"name": "r²SCAN", "program": "our DFT code", "known_error": "On alloys and other crystals with few anions or none in our tests, it missed measured formation enthalpies by 0.05 eV per atom and volumes by 1.5% on average. Its competing phases and elements may have used any of our builds. Put on one zero, their energies agreed within 0.13 meV per atom in nine of ten, but about one magnetic run in fifty ended in another state."}, "notes": ["A learned potential took the relaxation's first steps, and DFT finished it. No distortion of lower symmetry was looked for, except any that an order of spins or orbitals brings, so the crystal may be unstable against one.", "The values with spin–orbit coupling rest on a further run, with no atom moved. All the others leave it out. In our tests on six compounds, our DFT code and VASP differed by 0.01 eV per atom on average in the coupling's effect on the formation energy.", "The hull is built from a list of measured and predicted phases of these elements, in the same method. Most of those were relaxed by a learned potential and then loosely by DFT, which in a few left the potential's cell as it was.", "In our tests the cohesive energies of 22 transition metals missed by 0.4 eV per atom on average, and a compound carries its elements' errors in proportion.", "The states at the Fermi level are averaged over about 0.1 eV.", "The formation energy is relative to fcc Sr (ferromagnetic in r²SCAN, unlike the real metal; the moments lower that metal by about 8 meV per Sr atom), fcc Ir, fcc Cu and hcp Zn.", "Our list of phases has no other structure of this formula, so none was compared."], "values": {"formation_energy_eV_per_atom": -0.251, "energy_above_hull_meV_per_atom": 32, "cohesive_energy_eV_per_atom": 3.82, "band_gap_eV": 0.0, "states_at_fermi_level_per_eV_per_atom": 0.41, "unenhanced_sommerfeld_coefficient_mJ_per_K2_per_mol_of_atoms": 0.96, "density_g_per_cm3": 8.0, "volume_Å3_per_atom": 21.22, "magnetic_order": "none", "formation_energy_with_spin_orbit_eV_per_atom": -0.239, "band_gap_with_spin_orbit_eV": 0.0, "states_at_fermi_level_with_spin_orbit_per_eV_per_atom": 0.43, "dimensions_of_bonding": 3, "is_polar": true, "nearest_neighbours_Å": {"Ir–Zn": 2.5, "Cu–Zn": 2.53, "Sr–Cu": 2.9}, "neighbours": {"Sr": "4 Cu (1 at 2.90 and 3 at 3.43 Å), 4 Ir (1 at 3.00 and 3 at 3.37 Å) and 6 Zn (3 at 3.51 and 3 at 3.74 Å)", "Ir": "3 Zn at 2.50 Å, 3 Cu at 2.57 Å and 4 Sr (1 at 3.00 and 3 at 3.37 Å)", "Cu": "3 Zn at 2.53 Å, 3 Ir at 2.57 Å and 4 Sr (1 at 2.90 and 3 at 3.43 Å)", "Zn": "3 Ir at 2.50 Å, 3 Cu at 2.53 Å and 6 Sr (3 at 3.51 and 3 at 3.74 Å) [distorted icosahedron]"}, "lowest_mixture_of_other_formulas": [{"formula": "Sr3Ir3Zn", "space_group": "Cmcm", "share_of_atoms": 0.387, "formation_energy_eV_per_atom": -0.37, "structure_is_from": "Alexandria"}, {"formula": "SrCu13", "space_group": "Fm-3c", "share_of_atoms": 0.269, "formation_energy_eV_per_atom": -0.031, "structure_is_by_analogy": true}, {"formula": "SrIrZn3", "space_group": "P4/nmm", "share_of_atoms": 0.228, "formation_energy_eV_per_atom": -0.379, "structure_is_from": "OQMD"}, {"formula": "SrIr2Zn3", "space_group": "P6/mmm", "share_of_atoms": 0.115, "formation_energy_eV_per_atom": -0.383, "structure_is_by_analogy": true}], "energy_above_that_mixture_meV_per_atom": 32}, "structure": {"cell": {"a": 4.317, "c": 15.773}, "sites": [["Sr", "3a", 0, 0, 0], ["Ir", "3a", 0, 0, 0.19], ["Cu", "3a", 0, 0, 0.8159], ["Zn", "3a", 0, 0, 0.5101]], "relaxed_in": "r²SCAN", "before_relaxation": {"source": "a calculated one from the Alexandria database", "space_group": "R3m", "cell": {"a": 4.375, "c": 15.803}, "sites": [["Sr", "3a", 0, 0, 0], ["Ir", "3a", 0, 0, 0.1908], ["Cu", "3a", 0, 0, 0.815], ["Zn", "3a", 0, 0, 0.5109]]}}, "notes_on_the_results": {"notes": ["No lower state came from starting with parallel or opposed spins."]}, "run_times": {"relaxation_and_ground_state": ["The learned potential PET-MAD, first guess at the structure, which DFT may not use (4 atoms): 13 s on 4 vCPUs (AMD EPYC).", "Our DFT code, r²SCAN single point, 7 runs: from 7 s (4 atoms, 8×8×8 k-mesh, light settings) to 19 s (8 atoms, 256 k-points, spin-polarised, light settings) on 4 vCPUs (AMD EPYC), summing to 76 s.", "Our DFT code, r²SCAN single point, 2 runs (8 atoms, spin-polarised, light settings): 18 s (224 k-points) and 20 s (256 k-points) on 16 vCPUs (AMD EPYC).", "Our DFT code, r²SCAN relaxation (4 atoms, 500 k-points, 5 steps): 13 s on 4 vCPUs (AMD EPYC).", "Our DFT code, r²SCAN relaxation (4 atoms, 2,560 k-points, 5 steps): 16 s on 16 vCPUs (AMD EPYC).", "Our DFT code, r²SCAN single point with band energies (4 atoms, 675 k-points, bands at 264 k-points): 20 s on 4 vCPUs (AMD EPYC).", "Our DFT code, r²SCAN single point with density of states (4 atoms, 2,000 k-points): 31 s on 4 vCPUs (AMD EPYC).", "Our DFT code, r²SCAN+SOC single point with density of states (4 atoms, 2,000 k-points): 33 s on 16 vCPUs (AMD EPYC).", "Together these used 33 vCPU-minutes."]}}